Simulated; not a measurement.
{"formula": "BiMg2IrO8", "space_group": "Cmmm", "property": "relaxed structure and formation energy", "method": {"name": "r²SCAN", "program": "dft", "known_error": "On oxides and halides in our tests, it missed measured formation enthalpies by 0.07 eV per atom and volumes by 1% on average. Its competing phases and elements may have used one too. Put on one zero, their energies agreed within 0.13 meV per atom in nine of ten, but about one magnetic run in fifty ended in another state."}, "notes": ["A learned potential took the relaxation's first steps, and DFT finished it. No distortion of lower symmetry was looked for, except any that an order of spins or orbitals brings, so the crystal may be unstable against one.", "The values with spin–orbit coupling rest on a further run, with no atom moved. All the others leave it out. In our tests on four compounds of Pb, formation energies lay 0.12 eV per atom below measured enthalpies on average without the coupling, and 0.03 below with it.", "The hull is built from a list of measured and predicted phases of these elements, in the same method. Most of those were relaxed by a learned potential and then loosely by DFT, which in a few left the potential's cell as it was.", "In our tests the cohesive energies of 22 transition metals missed by 0.4 eV per atom on average, and a compound carries its elements' errors in proportion.", "Without spin–orbit coupling, which lowers free atoms of Tl, Pb, Bi and Po, the cohesive energy is too high.", "A label such as O1 counts that element's sites, in the structure's order.", "The formation energy is relative to rhombohedral Bi, hcp Mg, fcc Ir and O₂ molecules.", "Our list of phases has no other structure of this formula, so none was compared."], "caution": "Some of these results are doubtful; see the notes after them.", "structure": {"cell": {"a": 6.496, "b": 6.665, "c": 6.417}, "sites": [["Bi", "2a", 0, 0, 0], ["Mg", "4l", 0, 0.5, 0.2494], ["Ir", "2d", 0, 0, 0.5], ["O", "4g", 0.3101, 0, 0], ["O", "4h", 0.2791, 0, 0.5], ["O", "8n", 0, 0.1932, 0.2766]], "relaxed_in": "r²SCAN", "before_relaxation": {"source": "a calculated one from the Alexandria database", "space_group": "Cmmm", "cell": {"a": 6.588, "b": 6.785, "c": 6.5}, "sites": [["Bi", "2a", 0, 0, 0], ["Mg", "4l", 0, 0.5, 0.2514], ["Ir", "2d", 0, 0, 0.5], ["O", "4g", 0.3139, 0, 0], ["O", "4h", 0.2812, 0, 0.5], ["O", "8n", 0, 0.1927, 0.2784]]}}, "values": {"formation_energy_eV_per_atom": -1.469, "energy_above_hull_meV_per_atom": 62, "cohesive_energy_eV_per_atom": 4.43, "band_gap_eV": 0.0, "states_at_fermi_level_per_eV_per_atom": 0.15, "unenhanced_sommerfeld_coefficient_mJ_per_K2_per_mol_of_atoms": 0.35, "density_g_per_cm3": 6.91, "volume_Å3_per_atom": 11.58, "magnetic_order": "none", "formation_energy_with_spin_orbit_eV_per_atom": -1.439, "band_gap_with_spin_orbit_eV": 0.0, "states_at_fermi_level_with_spin_orbit_per_eV_per_atom": 0.13, "dimensions_of_bonding": 3, "is_polar": false, "nearest_neighbours_Å": {"Ir–O": 1.81, "Bi–O": 2.01, "Mg–O": 2.02}, "neighbours": {"Bi": "6 O (2 at 2.01 and 4 at 2.19 Å) [BiO₆ octahedron, angles 72 to 108°]", "Mg": "6 O (2 at 2.02, 2 at 2.05 and 2 at 2.15 Å) [MgO₆ octahedron, angles 75 to 101°]", "Ir": "6 O (2 at 1.81 and 4 at 1.93 Å) [IrO₆ octahedron, angles 84 to 96°]", "O1": "1 Bi at 2.01 Å and 2 Mg at 2.02 Å", "O2": "1 Ir at 1.81 Å and 2 Mg at 2.15 Å", "O3": "1 Ir at 1.93 Å, 1 Mg at 2.05 Å and 1 Bi at 2.19 Å"}, "shortest_distances_of_other_pairs_Å": {"Mg–Mg": 3.2, "Bi–Ir": 3.21, "Bi–Mg": 3.62, "Mg–Ir": 3.62}, "lowest_mixture_of_other_formulas": [{"formula": "Bi2Mg4O9", "space_group": "P-3c1", "share_of_atoms": 0.469, "formation_energy_eV_per_atom": -2.036, "structure_is_from": "Alexandria"}, {"formula": "MgIr2O6", "space_group": "P4_2/mnm", "share_of_atoms": 0.375, "formation_energy_eV_per_atom": -1.348, "structure_is_by_analogy": true}, {"formula": "O2", "space_group": "C2/m", "share_of_atoms": 0.094, "formation_energy_eV_per_atom": -0.028, "structure_is_from": "the Materials Project"}, {"formula": "BiO2", "space_group": "C2/c", "share_of_atoms": 0.062, "formation_energy_eV_per_atom": -1.1, "structure_is_from": "the Materials Project"}], "energy_above_that_mixture_meV_per_atom": 62}, "notes_on_the_results": {"notes": ["The states at the Fermi level are averaged over about 0.1 eV. Its bands overlap so little that this average may be what gives it most of them, so they and the Sommerfeld coefficient are only rough.", "Through its 6 O, Bi shares edges with 2 Ir, and corners with 8 Mg. Through its 6 O, Mg shares edges with 2 Mg, and corners with 4 Bi and 4 Ir. Through its 6 O, Ir shares edges with 2 Bi, and corners with 8 Mg.", "No lower state came from starting with parallel or opposed spins.", "It has no gap, as the valence and conduction bands overlap, by at least 0.19 eV.", "With spin–orbit coupling it has no gap, as the valence and conduction bands overlap by at least 0.12 eV. Without it there is none, as they overlap by at least 0.19 eV. The two overlaps come from different k-points, so a change in them needn't all be the coupling's.", "Its bands, in r²SCAN, touch or overlap only slightly, and that functional can close a real gap."]}, "run_times": {"relaxation_and_ground_state": ["The learned potential PET-MAD, first guess at the structure, which DFT may not use (12 atoms): 10 s on 4 vCPUs (Intel Xeon).", "r²SCAN single point, 8 runs (12 atoms): from 8 s (150 k-points, light settings) to 20 s (640 k-points) on 4 vCPUs (AMD EPYC), summing to 1.7 min.", "r²SCAN single point, 4 runs (24 atoms, spin-polarised, light settings): from 8 s to 13 s (both of those: 96 k-points) on 16 vCPUs (AMD EPYC), summing to 39 s.", "r²SCAN relaxation (12 atoms, 256 k-points, 6 steps): 11 s on 16 vCPUs (AMD EPYC).", "r²SCAN single point with band energies, 2 runs (12 atoms, 288 k-points): 13 s (bands at 260 k-points) and 16 s (bands at 816 k-points) on 16 vCPUs (AMD EPYC).", "r²SCAN single point with band energies, 2 runs (12 atoms, 288 k-points): 15 s (bands at 26 k-points) and 17 s (bands at 7 k-points) on 4 vCPUs (AMD EPYC).", "r²SCAN single point with density of states (12 atoms, 245 k-points, 1,960-point k-mesh for the density of states): 7 s on 16 vCPUs (AMD EPYC).", "r²SCAN+SOC single point with density of states (12 atoms, 245 k-points, 1,960-point k-mesh for the density of states): 31 s on 16 vCPUs (AMD EPYC).", "r²SCAN+SOC single point with band energies (12 atoms, 245 k-points, bands at 13 k-points): 13 s on 16 vCPUs (AMD EPYC).", "Together these used 44 vCPU-minutes."]}}